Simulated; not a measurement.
{"formula": "CeMg2Ag4", "space_group": "I4/mmm", "property": "orbital make-up of the electronic states", "method": {"name": "r²SCAN, with Löwdin's projections of the states", "program": "our DFT code", "known_error": "In our tests on 61 crystals, our DFT code and VASP agreed within 0.05 eV on a centre and 1 point on a share nine times in ten, but another choice of orbitals often changes a share by 10 to 60% of itself, and typically moves a centre by 0.1 eV, or by 0.3 for an early metal's d and 0.7 for a metal's p."}, "notes": ["Our DFT code projects the states on free atoms' orbitals, made orthogonal by Löwdin's method, and our own script averages over energy, so counts and shares are approximate.", "A shell's centre is the mean energy of the middle 80% of its filled states, over all its element's atoms, and its marks are the means around their 10% and 90% points. Its count includes its share of the bonds, so a formally empty shell has one too.", "Energies are from the Fermi level, and states are counted down to −12 eV, or −17 for Ce 5d. A shell may have gaps between its marks, so its centre is a mean and needn't be a level. Weight in a distant band can pull a mark far out, and the centre too.", "Densities of states are of both spins, and are converged to about 5%, except beside narrow peaks and in dips. Those at the Fermi level are averaged over about 0.1 eV, so beside a steep edge they take in its tail.", "The d shell of Ce is wide enough to take in part of the neighbours' states, so its weight in the filled states and at the Fermi level can be too high.", "These states are calculated without spin–orbit coupling, which would split Ce 4f.", "The remaining notes are on the crystal's structure and ground state.", "r²SCAN leaves the 4f electron of trivalent Ce at the Fermi level, which can make an insulator a metal. A partly filled 4f shell has several states in r²SCAN, and a calculation can end in one that is up to 0.1 eV per atom above the lowest.", "r²SCAN can give a metal moments that are too large, or that the real one lacks, and can choose the wrong order."], "caution": "Some of these results are doubtful; see the notes after them.", "values": {"filled_shells": {"Ce 5d": {"electrons_per_atom": 2.5, "centre_eV": -2.22, "lower_mark_eV": -5.7, "upper_mark_eV": -0.2}, "Ce 4f": {"electrons_per_atom": 1.2, "centre_eV": -0.51, "lower_mark_eV": -1.5, "upper_mark_eV": -0.2}, "Ag 4d": {"electrons_per_atom": 9.8, "centre_eV": -5.15, "lower_mark_eV": -5.9, "upper_mark_eV": -4.2}}, "states_at_the_fermi_level_per_eV_per_atom": 0.57, "mean_states_per_eV_per_atom_in_ranges_from_the_fermi_level": {"−1.5 to 0 eV": 0.48, "−0.3 to 0 eV": 0.51, "0 to 0.3 eV": 0.59, "0 to 1.5 eV": 1.23}, "shares_at_the_fermi_level_percent": {"Ce 5d": 33, "Ce 4f": 13, "Ag 4d": 4, "the rest": 50}, "states_at_the_fermi_level_per_eV_per_atom_of_its_element": {"Ce 5d": 1.33, "Ce 4f": 0.51, "Ag 4d": 0.038}}, "structure": {"cell": {"a": 7.139, "c": 5.645}, "sites": [["Ce", "2a", 0, 0, 0], ["Mg", "4d", 0, 0.5, 0.25], ["Ag", "8h", 0.3051, 0.3051, 0]], "relaxed_in": "r²SCAN", "starting_structure": "a calculated one, made by putting other elements into a structure from the Materials Project or the Crystallography Open Database and relaxing it with the learned potential PET-OMat"}, "ground_state": {"method": "r²SCAN", "program": "our DFT code", "energy_above_hull_meV_per_atom": 0, "magnetic_order": "antiferromagnetic"}, "notes_on_the_results": {"notes": ["Within 1.5 eV of the Fermi level the density of states, per eV and atom and averaged over about 0.1 eV, is highest (3.74) at +1.45 eV. Within 1.5 eV of the Fermi level it is lowest (0.32) at −1.30 eV.", "The rest of the states lies in shells that aren't named, such as most elements' outer s, or in no orbital, as between the atoms. At the Fermi level it is so large that the named shells are a poor description. Most metals' empty p shells aren't projected on, so their neighbours' counts and shares take in part of that weight."]}, "run_times": {"this_property": ["Our DFT code, r²SCAN single point with density of states (14 atoms, 196 k-points, 1,152-point k-mesh for the density of states, spin-polarised): 7.8 min on 16 vCPUs (AMD EPYC)."]}}